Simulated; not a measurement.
{"formula": "Sr(NH3)2I2", "space_group": "C2/m", "property": "band gap", "method": {"name": "HSE06, without phonons or spin–orbit coupling, but for the values that name the coupling", "program": "dft"}, "notes": ["The change that spin–orbit coupling makes to the gap is from HSE06 made self-consistent with it."], "values": {"band_gap_eV": 4.93, "gap_type": "direct", "valence_top_at": "Γ", "conduction_bottom_at": "Γ", "least_direct_gap_eV": 4.93, "band_gap_with_spin_orbit_eV": 4.69, "least_direct_gap_with_spin_orbit_eV": 4.69}, "structure": {"cell": {"a": 14.321, "b": 4.794, "c": 6.371, "beta": 99.62}, "sites": [["Sr", "2a", 0, 0, 0], ["N", "4i", 0.1324, 0, 0.3408], ["H", "4i", 0.1973, 0, 0.295], ["H", "8j", 0.1312, 0.1685, 0.4378], ["I", "4i", 0.3813, 0, 0.188]], "relaxed_in": "r²SCAN+rVV10", "starting_structure": "a guess, made by putting other elements into another crystal's structure, and relaxing or resizing it with learned potentials"}, "ground_state": {"method": "r²SCAN+rVV10", "program": "dft", "energy_above_hull_meV_per_atom": 0, "band_gap_eV": 4.31, "band_gap_with_spin_orbit_eV": 4.1, "magnetic_order": "none"}, "notes_on_the_results": {"on_the_method": {"known_error": "In our tests on ten ionic halides to which it gave 4 to 6 eV, HSE06 was 1.1 to 2.6 eV narrower than the measured band gap."}}, "run_times": {"this_property": ["HSE06 single point with band energies (11 atoms, 30 k-points, bands at 4 k-points): 8 s on 16 vCPUs (AMD EPYC).", "HSE06 single point (11 atoms, 25 k-points): 12 s on 16 vCPUs (Intel Xeon).", "HSE06+SOC single point (11 atoms, 25 k-points): 38 s on 16 vCPUs (Intel Xeon).", "Together these used 15 vCPU-minutes."]}}